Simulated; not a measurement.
{"formula": "AgAlSiSe4", "space_group": "I-4", "property": "point defect", "of": {"defect": "Mg on Al's site"}, "method": {"name": "HSE06 supercell at one k-point, with the atoms held where r²SCAN+rVV10 left them after a search in PBEsol, and corrected for its size", "program": "VASP 6.6.1, with our DFT code for the band gap and the permittivities, and pydefect 0.10.1 for the correction"}, "notes": ["Charges from +1 to −1 were calculated, in a supercell of 56 atoms whose images lie 11.5 Å apart. There, at one mean-value k-point, away from Γ, VASP relaxed seven defect structures with PBEsol, and then, with r²SCAN+rVV10, the best at each charge that the defect held. A relaxation stops, often at its first step in the second functional, once it is predicted to gain under 4 meV more in the first or 8 meV in the second, and that gain is counted. One that runs out of steps may have up to 50 meV left. The size correction (after Kumagai and Oba) uses a static permittivity of 8.5 to 8.7 by axis.", "Only the nearest neighbours are listed, so longer bonds may be left out.", "The remaining notes are on the crystal's structure and ground state.", "r²SCAN+rVV10 puts Cu's and Ag's filled d levels too high, so such a compound's gap is typically 0.6 to 1.1 eV too narrow, and can close."], "caution": "Some of these results are doubtful; see the notes after them.", "structure": {"cell": {"a": 5.766, "c": 10.184}, "sites": [["Ag", "2a", 0, 0, 0], ["Al", "2c", 0, 0.5, 0.25], ["Si", "2b", 0, 0, 0.5], ["Se", "8g", 0.2166, 0.2304, 0.6354]], "relaxed_in": "r²SCAN+rVV10", "starting_structure": "a guess, made by putting other elements into a structure that a learned potential had relaxed, and scaling its cell"}, "values": {"host_band_gap_eV": 2.94, "stable_charges": [0, -1], "transition_levels": [{"charges": "0/-1", "above_valence_band_eV": null, "below_conduction_band_eV": null}]}, "ground_state": {"method": "r²SCAN+rVV10", "program": "our DFT code", "energy_above_hull_meV_per_atom": 0, "magnetic_order": "none"}, "notes_on_the_results": {"notes": ["VASP then ran HSE06 on two of the defect's structures and on the perfect cell, with the atoms held. Those are the states that were stable in r²SCAN or might become so, and the hybrid hasn't tested any other charge. The valence-band top is the perfect cell's highest level, moved by r²SCAN's step from its k-point to the true top, and the gap of 2.9 eV is HSE06's by our DFT code.", "A carrier is widely spread in the hybrid. In so small a cell its exchange with itself and the size correction then make its level too deep, so that isn't settled. In our tests such acceptors came out 0.15 to 0.35 eV deeper than measured.", "As the Fermi level rises through the gap, the defect's charge goes from 0 to −1. (0/−1) isn't settled, and came out 0.26 eV above the valence-band top and 2.68 eV below the conduction-band bottom. No positive state was found to be stable in the gap.", "Counting from the valence-band top, the study from r²SCAN+rVV10's energies, in the same gap, has (0/−1) shallow, about 0.17 eV from the valence-band top by a hydrogen-like model.", "At a charge of −1, it has 4 Se at 2.55 Å, where Al had 4 Se at 2.41 Å. At a charge of 0, with one unpaired electron, it has 4 Se at 2.56 Å, where Al had 4 Se at 2.41 Å.", "At a charge of 0 a carrier has a wide orbital, which in so small a cell gains up to 0.10 eV too much by exchange with itself, so it may be bound that much less.", "HSE06 often makes so wide a gap too narrow, by a few tenths of an eV or, in the widest, by over 2 eV, so levels may lie further from one edge or both than is given, and one just inside the true gap may be missed."], "on_the_method": {"known_error": "Only two deep acceptors' levels were checked, which were 0.06 and 0.13 eV deeper than measured."}}, "run_times": {"this_property": ["Our DFT code, r²SCAN single point, 2 runs (7 atoms): 13 s (245 k-points) and 14 s (4×4×4 k-mesh) on 4 vCPUs (AMD EPYC).", "Our DFT code, r²SCAN single point with band energies, 2 runs (7 atoms, 4×4×4 k-mesh): 12 s (bands at 19 k-points) and 20 s (bands at 63 k-points) on 4 vCPUs (AMD EPYC).", "Our DFT code, HSE06 single point with band energies (7 atoms, 4×4×4 k-mesh, bands at 4 k-points): 25 s on 16 vCPUs (AMD EPYC).", "Our DFT code, r²SCAN single point with band energies (7 atoms, 5×5×5 k-mesh, bands at 4 k-points): 6 s on 4 vCPUs (AMD EPYC).", "Our DFT code, r²SCAN DFPT Γ-point phonons, permittivity and Born charges with their ground state (7 atoms, 5×5×5 k-mesh, further k-points of its own for the field's response): 29 s on 16 vCPUs (Intel Xeon).", "pydefect, finite-size charge corrections, 7 runs: 2 to 3 s each on 4 vCPUs, summing to 15 s.", "Its runs, timed or not, include those on the perfect crystal, and the semilocal search for the defect's structures."]}}